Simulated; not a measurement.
{"formula": "CsRb2CrF6", "space_group": "P-1", "property": "magnetocrystalline anisotropy and orbital moments", "method": {"name": "r²SCAN with spin–orbit coupling, in the projected form, by second variation", "program": "dft", "known_error": "On insulators with first-row d³ or high-spin d⁵ ions in our tests, it missed the measured anisotropy by up to 0.35 meV per magnetic atom. On eight of those in the DFT code, second variation missed by up to 0.13 meV, which was half of that crystal's measured value, and gave the wrong sign for one with a tiny anisotropy. r²SCAN has no unique form for spins that can tilt. On 60 random magnets with small cells, in the DFT code but with older PAW data and coarser k-meshes, the spin–orbit part in its multicollinear form, which we trust less, differed from the projected form's by a median of 21%, and had the other sign for 6. In the projected form, second variation came within 10% of self-consistent runs for 56 of the 58 of those that had both."}, "notes": ["These values belong to the calculated collinear order, which may well not be the real one, and another order would have others.", "The anisotropy is for 0 K, and includes the dipolar energy. We haven't tested the orbital moments against measurements.", "The remaining notes are on the crystal's structure and ground state.", "In our tests on five chlorides and bromides, the gap in r²SCAN with a U was up to 1.5 eV too narrow. We have tested no fluoride, whose gap may be several eV too narrow.", "r²SCAN+U can choose the wrong magnetic order, or give one to a crystal that really has none."], "caution": "Some of these results are doubtful; see the notes after them.", "values": {"anisotropy_constant_MJ_per_m3": 0.0022, "anisotropy_energy_meV_per_magnetic_atom": 0.0026, "easy_axis": "[1 −0.11 0.24]", "hard_axis": "[−0.55 −0.21 1]", "direction_is_clear_of_the_known_error": false, "spin_magnetisation_T": 0.18, "orbital_moments_μB": {"spins along [1 −0.11 0.24]": {"Cr": -0.025}, "spins along [−0.40 1 −0.09]": {"Cr": -0.025}}}, "structure": {"cell": {"a": 6.204, "b": 6.449, "c": 6.498, "alpha": 63.48, "beta": 62.9, "gamma": 62.19}, "sites": [["Cs", "1a", 0, 0, 0], ["Rb", "2i", 0.2467, 0.2593, 0.2716], ["Cr", "1h", 0.5, 0.5, 0.5], ["F", "2i", 0.2257, 0.366, 0.6572], ["F", "2i", 0.2696, 0.7893, 0.6016], ["F", "2i", 0.4121, 0.6505, 0.2052]], "relaxed_in": "r²SCAN+U (U = 1 eV on Cr)", "starting_structure": "a calculated one from the Alexandria database"}, "ground_state": {"method": "r²SCAN+U", "program": "dft", "energy_above_hull_meV_per_atom": 36, "magnetic_order": "ferromagnetic", "kind_of_order_is_decided_in_this_method": false}, "notes_on_the_results": {"notes": ["Spin–orbit coupling is added to the collinear state by second variation. In r²SCAN the spin moments within atomic spheres are Cr 2.40 μB. This calculation leaves out the U, so its moments and gap differ from the ground state's. Without spin–orbit coupling, and on a rough k-mesh, the gap is about 3.8 eV.", "The easiest direction comes out as [1 −0.11 0.24]. Spins along [−0.40 1 −0.09] cost 0.0026 meV per magnetic atom more, and along [−0.55 −0.21 1], the hardest, 0.0058. The barrier between the first two is K = 0.0022 MJ/m³. K is less than semilocal functionals usually miss by in an insulator, so which direction is easier isn't settled.", "In meV per magnetic atom, the energy along [−0.40 1 −0.09] less that along [1 −0.11 0.24] is made of +0.0019 from spin–orbit coupling in second variation and +0.0008 from the dipolar fields between the atoms (without a sample's shape). Half the change in each element's spin–orbit energy is Cs +0.0005, Rb +0.0004, Cr +0.0012, F −0.0002. That splits what two elements cause together equally between them, and would add up to the first part if second order were exact.", "Orbital moments are means over a site's atoms, projected on orthogonalised (Löwdin) atomic orbitals, in second variation, and positive where parallel to the atom's spin.", "The anisotropy field 2|K|/M would be 0.0304 T and the hardness 0.29, but no field, magnetic hardness or energy product is given as a value, since K's sign isn't settled.", "The dipolar part is summed over the spin density of the run without spin–orbit coupling. It leaves out each atom's field on itself, taking an atom to be all the points that lie nearest to it. With touching spheres as the atoms, it would be +0.0006 meV per magnetic atom, in place of +0.0008.", "In its projected form, r²SCAN sees the spin density only along the direction that is being tested, so a tilt of the spins away from that direction has no exchange field.", "The finest k-mesh has 480 points, with a smearing of 0.05 eV. The directions are compared by their free energies at that smearing. The PAW data and the cutoff, of 627 eV, are the defaults of the DFT code.", "The remaining notes are on the crystal's structure and ground state.", "The magnetic order is undecided, since the lowest states are too close to rank with confidence.", "The gap depends on the order: in r²SCAN+U and on the same k-points, another state, with opposed spins and no net moment, has a gap that is 0.09 eV wider."]}, "run_times": {"this_property": ["r²SCAN single point (10 atoms, 60 k-points, spin-polarised): 61 s on 4 vCPUs (Intel Xeon).", "NumPy and SciPy, dipolar sum over the spin density: 19 s on 4 vCPUs (Intel Xeon).", "r²SCAN single point with force-theorem magnetic anisotropy, continued from the converged state (10 atoms, 60 k-points, 480-point k-mesh for the non-self-consistent bands, spin-polarised): 7.2 min on 4 vCPUs (Intel Xeon).", "Together these used 34 vCPU-minutes."]}}